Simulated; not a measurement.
{"formula": "SrTiO3", "space_group": "Pm-3m", "property": "a dopant's or impurity's charge states, levels and formation energy", "of": {"defect": "Mn on Ti's site"}, "series": ["Guests on Ti's site in SrTiO3 (Pm-3m)", "Mn on Ti's site in different crystals"], "results": {"r²SCAN": {"method": {"name": "r²SCAN supercell at one k-point, searched from several starting structures in PBEsol, corrected for its size, and set against HSE06's band edges", "program": "VASP 6.6.1 for the supercells and the alignment of the band edges, and our DFT code for the host's permittivities, gap in HSE06 and competing phases, with our own scripts for the search, the relaxations and the size correction", "known_error": "As it's run here, against 45 measured levels of 3d metals on a site (19 in Si or Ge), this method was 0.21 eV off on average, or 17% of the gap (101% at worst), and mostly too high, where guessing mid-gap is 24% off. Any that it didn't find in the gap (8) count as at its edge. That missed our pass mark, since it often mistook the change from one guest to another. As it's run here, 30 levels of 3d metals were 0.19 eV from measured ones on average, or 22% of their mean depth, and mostly too high. Any that it didn't find in the gap (1) count as at its edge. The tests of the method as it's run here weren't blind: the calculation, and our rules for which values count, were refined after results on those cases had been seen, though nothing was fitted to them. With earlier builds and no larger supercell, a blind test passed our mark on 28 levels of Ti to Cu, nearly all in tetrahedral semiconductors, whose depths were 0.18 eV from measured ones on average (21% of the mean depth), though both in gaps of over 3.5 eV were 0.8 eV too high. Formation energies were checked only for 8 interstitial 3d metals in Si, and were 0.43 eV (16%) from measured ones on average, and mostly too low.", "formation_energies": "They are VASP's, and aren't shifted to our DFT code's, since no repeat in that code gave one. Only one of the host's elements is set by our DFT code's formation energy of the host. VASP's PAW files here are lighter, and on 247 binary compounds such files' formation energies differed from our DFT code's by 2% on average, but by up to 0.6 eV an ion in oxides."}, "values": {"stable_charges": null, "transition_levels": null, "formation_energy_with_fermi_level_at_valence_band_top_eV": null, "formation_energy_with_fermi_level_in_mid_gap_eV": null}}, "HSE06": {"method": {"name": "HSE06 supercell at one k-point, with the atoms relaxed from where r²SCAN left them after a search in PBEsol, and also from where the other hybrid did, and corrected for its size", "program": "Our DFT code, after the semilocal runs in VASP 6.6.1, with our own scripts for the search, the relaxations and the size correction", "known_error": "As it's run here, against 45 measured levels of 3d metals on a site (19 in Si or Ge), this method was 0.18 eV off on average, or 16% of the gap (101% at worst), where guessing mid-gap is 24% off. Any that it didn't find in the gap (7) count as at its edge. That missed our pass mark, since it often mistook the change from one guest to another. As it's run here, 30 levels of 3d metals were 0.18 eV from measured ones on average, or 21% of their mean depth. Any that it didn't find in the gap (5) count as at its edge. The tests of the method as it's run here weren't blind: the calculation, and our rules for which values count, were refined after results on those cases had been seen, though nothing was fitted to them."}, "values": {"stable_charges": null, "transition_levels": null}}, "DD-RSH-CAM": {"method": {"name": "DD-RSH-CAM supercell at one k-point, with the atoms relaxed from where r²SCAN left them after a search in PBEsol, and also from where the other hybrid did, and corrected for its size", "program": "Our DFT code, after the semilocal runs in VASP 6.6.1, with our own scripts for the search, the relaxations and the size correction", "known_error": "As it's run here, against 42 measured levels of 3d metals on a site (19 in Si or Ge), this method was 0.23 eV off on average, or 19% of the gap (89% at worst), where guessing mid-gap is 24% off. Any that it didn't find in the gap (7) count as at its edge. That missed our pass mark, since it often mistook the change from one guest to another. It gave no value for 3 more. As it's run here, 27 levels of 3d metals were 0.44 eV from measured ones on average, or 51% of their mean depth. We count that as a miss. Any that it didn't find in the gap (7) count as at its edge. It gave no value for 3 more, which may be the harder ones. The tests of the method as it's run here weren't blind: the calculation, and our rules for which values count, were refined after results on those cases had been seen, though nothing was fitted to them."}, "values": {"stable_charges": null, "transition_levels": null}}}, "agreement": "No functional gave this defect settled charges or levels, so there are none to compare. At a charge of +3 their spins differ, with a net moment of 0 μB in r²SCAN, 6 μB in HSE06 and 6 μB in DD-RSH-CAM. At a charge of −3 their spins differ, with a net moment of 0 μB in r²SCAN, 4 μB in HSE06 and 4 μB in DD-RSH-CAM.", "explaining_quantities": {"about": "These are for the first supercell, and the charges that came out stable, except those whose energy is only an estimate. Each functional relaxes from the last one's structure, and stops once it's predicted to gain under 8 meV more (16 in r²SCAN, after its first step), so distances may be a few hundredths of an Å off its own minimum, or still the last one's. One k-point can split bonds that should be equal, by as much as 6% for a soft centre in a narrow gap, and so a splitting of that size doesn't show a real distortion. A guest's move off its site may be false too. Orbitals are Kohn–Sham ones at the supercell's one k-point, which misses the band edges, and count from that functional's own valence-band top with no correction for the cell's charge, so they aren't transition levels. The nearest atoms needn't all be bonded.", "host_band_edges_on_r²SCAN's_structure_with_the_mean_potentials_aligned": {"r²SCAN": {"valence_band_top_eV": 0.0, "conduction_band_bottom_eV": 2.24}, "HSE06": {"valence_band_top_eV": -0.7, "conduction_band_bottom_eV": 2.63}}, "r²SCAN": {"moments_and_shares": "within VASP's atomic spheres", "nearest_atoms_of_the_replaced_atom_Å": {"O": [1.95, 1.95, 1.95, 1.95, 1.95, 1.95]}, "by_charge": {"+3": {"is_settled": false, "nearest_atoms_Å": {"O": [1.81, 1.82, 1.83, 1.83, 1.84, 1.84]}, "guest_off_its_site_Å": 0.01, "largest_move_of_a_host_atom_Å": 0.14, "the_cell's_moment_μB": 0, "highest_filled_orbital": {"eV": -0.16, "percent_on_the_guest": 1}, "lowest_empty_orbital": {"eV": 0.05, "percent_on_the_guest": 58}}, "0": {"is_settled": false, "no_atom_moved_in_this_functional": true, "nearest_atoms_Å": {"O": [1.91, 1.91, 1.91, 1.91, 1.91, 1.91]}, "guest_off_its_site_Å": 0.0, "largest_move_of_a_host_atom_Å": 0.05, "the_cell's_moment_μB": 3, "moment_on_the_guest_μB": 2.75, "highest_filled_orbital": {"eV": -0.12, "percent_on_the_guest": 0}, "lowest_empty_orbital": {"eV": 2.5, "percent_on_the_guest": 32}}, "-1": {"is_settled": false, "no_atom_moved_in_this_functional": true, "nearest_atoms_Å": {"O": [1.91, 1.91, 1.96, 1.96, 2.05, 2.06]}, "guest_off_its_site_Å": 0.0, "largest_move_of_a_host_atom_Å": 0.11, "the_cell's_moment_μB": 4, "moment_on_the_guest_μB": 3.58, "highest_filled_orbital": {"eV": 1.82, "percent_on_the_guest": 59}, "lowest_empty_orbital": {"eV": 2.71, "percent_on_the_guest": 3}}}}, "HSE06": {"moments_and_shares": "Hirshfeld's and Voronoi's, in our DFT code", "nearest_atoms_of_the_replaced_atom_Å": {"O": [1.95, 1.95, 1.95, 1.95, 1.95, 1.95]}, "by_charge": {"+3": {"is_settled": false, "nearest_atoms_Å": {"O": [1.83, 1.84, 1.85, 1.85, 1.88, 1.89]}, "guest_off_its_site_Å": 0.02, "largest_move_of_a_host_atom_Å": 0.2, "the_cell's_moment_μB": 6, "moment_on_the_guest_μB": 2.6, "highest_filled_orbital": {"eV": -0.17, "percent_on_the_guest": 0}, "lowest_empty_orbital": {"eV": 1.2, "percent_on_the_guest": 1}}, "0": {"is_settled": false, "nearest_atoms_Å": {"O": [1.91, 1.92, 1.91, 1.92, 1.92, 1.92]}, "guest_off_its_site_Å": 0.0, "largest_move_of_a_host_atom_Å": 0.04, "the_cell's_moment_μB": 3, "moment_on_the_guest_μB": 2.79, "highest_filled_orbital": {"eV": -0.11, "percent_on_the_guest": 0}, "lowest_empty_orbital": {"eV": 3.62, "percent_on_the_guest": 52}}, "-1": {"is_settled": false, "nearest_atoms_Å": {"O": [1.93, 1.93, 1.97, 1.98, 2.09, 2.09]}, "guest_off_its_site_Å": 0.0, "largest_move_of_a_host_atom_Å": 0.14, "the_cell's_moment_μB": 4, "moment_on_the_guest_μB": 3.58, "highest_filled_orbital": {"eV": 0.86, "percent_on_the_guest": 45}, "lowest_empty_orbital": {"eV": 3.86, "percent_on_the_guest": 2}}, "-3": {"is_settled": false, "nearest_atoms_Å": {"O": [2.08, 2.08, 2.09, 2.1, 2.1, 2.1]}, "guest_off_its_site_Å": 0.0, "largest_move_of_a_host_atom_Å": 0.32, "the_cell's_moment_μB": 4, "moment_on_the_guest_μB": 4.39, "highest_filled_orbital": {"eV": 2.68, "percent_on_the_guest": 0}, "lowest_empty_orbital": {"eV": 3.96, "percent_on_the_guest": 1}}}}, "DD-RSH-CAM": {"moments_and_shares": "Hirshfeld's and Voronoi's, in our DFT code", "nearest_atoms_of_the_replaced_atom_Å": {"O": [1.95, 1.95, 1.95, 1.95, 1.95, 1.95]}, "by_charge": {"+3": {"is_settled": false, "nearest_atoms_Å": {"O": [1.8, 1.84, 1.85, 1.86, 1.87, 1.9]}, "guest_off_its_site_Å": 0.06, "largest_move_of_a_host_atom_Å": 0.2, "the_cell's_moment_μB": 6, "moment_on_the_guest_μB": 2.71, "highest_filled_orbital": {"eV": -0.16, "percent_on_the_guest": 0}, "lowest_empty_orbital": {"eV": 2.44, "percent_on_the_guest": 1}}, "0": {"is_settled": false, "nearest_atoms_Å": {"O": [1.91, 1.92, 1.92, 1.92, 1.92, 1.92]}, "guest_off_its_site_Å": 0.0, "largest_move_of_a_host_atom_Å": 0.04, "the_cell's_moment_μB": 3, "moment_on_the_guest_μB": 3.0, "highest_filled_orbital": {"eV": -0.13, "percent_on_the_guest": 0}, "lowest_empty_orbital": {"eV": 4.23, "percent_on_the_guest": 51}}, "-1": {"is_settled": false, "nearest_atoms_Å": {"O": [1.93, 1.93, 1.98, 1.98, 2.09, 2.09]}, "guest_off_its_site_Å": 0.0, "largest_move_of_a_host_atom_Å": 0.14, "the_cell's_moment_μB": 4, "moment_on_the_guest_μB": 3.68, "highest_filled_orbital": {"eV": -0.04, "percent_on_the_guest": 26}, "lowest_empty_orbital": {"eV": 4.81, "percent_on_the_guest": 1}}, "-3": {"is_settled": false, "nearest_atoms_Å": {"O": [2.09, 2.09, 2.1, 2.1, 2.1, 2.11]}, "guest_off_its_site_Å": 0.0, "largest_move_of_a_host_atom_Å": 0.31, "the_cell's_moment_μB": 4, "moment_on_the_guest_μB": 4.5, "highest_filled_orbital": {"eV": 2.14, "percent_on_the_guest": 0}, "lowest_empty_orbital": {"eV": 4.86, "percent_on_the_guest": 0}}}}}, "structure": {"host": {"relaxed_in": "r²SCAN", "relaxed_by": "our DFT code", "cell": {"a": 3.907}, "sites": [["Sr", "1a", 0, 0, 0], ["Ti", "1b", 0.5, 0.5, 0.5], ["O", "3c", 0, 0.5, 0.5]], "starting_structure": "a measured one from the Crystallography Open Database"}, "defect_in_r²SCAN": {"supercell_vectors_Å": [[3.907, 7.813, 3.907], [3.907, 3.907, -7.813], [-3.907, 7.813, -3.907]], "the_16_nearest_atoms_from_the_guest_by_charge_Å": {"+3, not settled": [["O", 0.01, -1.81, 0.0], ["O", 0.01, 0.0, 1.82], ["O", 0.01, 1.83, -0.01], ["O", -1.83, 0.01, -0.01], ["O", 0.0, 0.01, -1.84], ["O", 1.84, 0.0, 0.0], ["Sr", -1.94, 1.95, -1.95], ["Sr", 1.95, 1.95, 1.95], ["Sr", -1.95, -1.94, -1.95], ["Sr", 1.95, -1.95, 1.94], ["Sr", -1.96, 1.95, 1.95], ["Sr", -1.96, -1.94, 1.96], ["Sr", 1.96, -1.94, -1.95], ["Sr", 1.96, 1.94, -1.96], ["Ti", 0.0, 3.96, -0.01], ["Ti", 0.01, -3.97, 0.0]], "0, not settled": [["O", 0.0, -1.91, 0.0], ["O", 0.0, 0.0, 1.91], ["O", -1.91, -0.01, 0.0], ["O", 0.0, 1.91, 0.0], ["O", 0.01, 0.0, -1.91], ["O", 1.91, 0.01, 0.0], ["Sr", 1.93, -1.94, -1.94], ["Sr", -1.93, -1.94, 1.93], ["Sr", -1.94, -1.94, -1.93], ["Sr", -1.94, 1.94, -1.94], ["Sr", 1.93, -1.94, 1.94], ["Sr", 1.93, 1.94, 1.94], ["Sr", -1.94, 1.94, 1.94], ["Sr", 1.94, 1.94, -1.94], ["Ti", 3.89, 0.0, 0.0], ["Ti", 0.0, 3.89, 0.0]], "-1, not settled": [["O", -1.91, -0.01, 0.0], ["O", 1.91, 0.01, 0.0], ["O", 0.01, 0.0, -1.96], ["O", -0.01, 0.01, 1.96], ["O", 0.01, -2.05, 0.01], ["O", -0.01, 2.06, 0.0], ["Sr", -1.94, -1.95, -1.94], ["Sr", 1.94, -1.95, 1.94], ["Sr", 1.94, 1.95, 1.94], ["Sr", -1.94, 1.95, -1.94], ["Sr", 1.94, -1.95, -1.94], ["Sr", -1.94, -1.95, 1.94], ["Sr", 1.94, 1.95, -1.94], ["Sr", -1.94, 1.95, 1.94], ["Ti", 0.01, 0.0, -3.87], ["Ti", -0.01, 0.0, 3.87]]}}}, "notes": {"on all the methods": ["The perfect crystal gains by a distortion that a defect or a carrier set off in another calculation, so it is probably unstable at 0 K. These numbers count from the undistorted form, and a state whose cell has taken up that distortion comes out too low.", "Charges from +3 to −3 were calculated, in a supercell of 60 atoms whose images lie 9.6 Å apart. There, at one mean-value k-point, away from Γ, VASP relaxed 35 defect structures with PBEsol, and then, with r²SCAN, the best at each charge that the defect held. A relaxation stops, often at its first step in the second functional, once it is predicted to gain under 4 meV more in the first or 8 meV in the second (16 after its first step), and that gain is counted. One that runs out of steps may have up to 50 meV left. The size correction (after Kumagai and Oba) uses a static permittivity taken as over 200. In our DFT code's perturbation theory with r²SCAN a polar vibration is imaginary, at 91i cm⁻¹, so the crystal has no static permittivity of its own, and that vibration is taken as real and very soft.", "Only the nearest neighbours are listed, so longer bonds may be left out.", "Every value leaves out spin–orbit coupling, which in r²SCAN narrows the host's gap by 0.02 eV (1%).", "The host was relaxed with its symmetry kept. On a coarser k-mesh that both codes took, VASP's gap with the supercell's PAW files differs from our DFT code's in HSE06 by −0.077 eV (−2.3%), and in DD-RSH-CAM by −0.089 eV (−2.1%). The conduction-band bottom is set by our DFT code's gap, so depths below it from VASP's cells would change by as much against VASP's own.", "DD-RSH-CAM's share of exact exchange comes from the electronic permittivity in r²SCAN, and wasn't made self-consistent. Fitted to the screening in the random-phase approximation on r²SCAN's bands, its inverse range is 1.43 Å⁻¹.", "The search can miss a lower structure. In the quickest 59 settled defects of a random sample, twelve further random starting structures at each charge that they held lowered the least energy at some Fermi level by over 0.1 eV in 8, in r²SCAN's first supercell, and by up to 1.3 eV (26% of that gap). This record's search had no such random structures.", "To scale any error here, 0.1 eV is 3% of this crystal's gap in HSE06. The tests and other runs of ours that the methods' notes cite mostly used earlier builds of the programs."], "on r²SCAN": ["The band edges are HSE06's, by our DFT code, 3.3 eV apart, with the top placed by VASP. Aligned by the mean electrostatic potential, HSE06's valence-band top lies 0.70 eV below r²SCAN's, and its conduction-band bottom 0.39 eV above r²SCAN's, whose gap is 2.24 eV with the supercell's settings. Unless it is said below, a deep level stays put while those edges move, so its depth changes by that edge's shift.", "The defect's levels aren't settled, since at a charge of 0 a run didn't finish or didn't settle.", "The study goes on without counting those runs of the defect, so none of the numbers below is settled. As the Fermi level rises through the gap, the defect's charge goes from +3 to 0, then −1. (+3/0) isn't settled: at a charge of +2, no sure result came of the search for a distortion that traps its electron. The charge of 0 may not be stable at all, since the state at a charge of +1 may lie lower. (0/−1) lies 2.72 eV above the valence-band top and 0.61 eV below the conduction-band bottom.", "At a charge of +3, it has 6 O at 1.81 to 1.84 Å, where Ti had 6 O at 1.95 Å. At a charge of 0, with three unpaired electrons and 94% of the atoms' spin on one Mn, it has 6 O at 1.91 Å, where Ti had 6 O at 1.95 Å. At a charge of −1, with four unpaired electrons and 93% of the atoms' spin on one Mn, it has 6 O at 1.91 to 2.06 Å, where Ti had 6 O at 1.95 Å.", "Formation energy, not settled: 0.06 eV with the Fermi level in mid-gap (−0.97 eV at the valence-band top and −0.55 eV at the conduction-band bottom), under the conditions of growth that favour the defect most, with chemical potentials, counted from the elements at 0 K, of −1.37 eV for Mn and −5.26 eV for Ti, in equilibrium with solid Sr₃MnTi₂O₉ from Alexandria. Where the energy is below zero, the defect would form until it had moved the Fermi level.", "At a charge of −1 the defect can capture a hole from the valence-band top, which frees 2.72 eV. Its luminescence isn't settled, since its levels aren't, so these numbers are only for information. The atoms then move, by 1.3 amu^½ Å in mass-weighted distance, and give 0.92 eV to phonons, so the emission peaks at 1.80 eV. Of that relaxation, 0.31 eV is the correction for the cell's size, mostly for the ions' polarisation beyond it. The motion and its forces are only those within the cell. By the forces that set off that motion, the phonons' mean energy is 83 meV, and so the Huang–Rhys factor is 11. That makes the band 0.65 eV wide at half its height in the cold, and 0.68 eV at 300 K. The two states' parabolas cross 0.89 eV up, which is the classical barrier to capture without light. Any error in HSE06's gap passes into these energies.", "At a charge of 0 at least one starting structure didn't settle, or moved atoms too far out for this cell, and is left out. Where Mn has a partly filled d or f shell, its levels are less sure, since r²SCAN misplaces such a shell. No sure result came of the search for a distortion that traps an electron at a charge of +3, so a lower state at a charge of +2 may have been missed.", "These further numbers aren't settled. States at a charge of +2 and +1 aren't counted, since some of the charge is in a band. If they are counted, then by r²SCAN's own states, at +3, +2, +1, 0, −1, −2 and −3, (+2/+1) lies 0.20 eV inside the valence band, (+3/0) lies 0.35 eV above the valence-band top and the metastable (+3/+2) lies 1.34 eV above the valence-band top. A carrier in a wide orbital is counted from its band edge there, and moves with it from r²SCAN to HSE06. The energy of so spread a hole depends on the cell. At its one k-point, the perfect crystal's highest filled level lies 0.16 eV below the valence-band top.", "The chemical potentials rest on energies at 0 K in r²SCAN, by our DFT code, of the elements, the host and any competing phases, each relaxed within its symmetry and searched for lower magnetic states in small cells. Those phases were picked from lists of known and predicted crystals by earlier calculations and learned potentials' estimates, so one may have been missed. Unmeasured cells that seem to be only the host with a little of the guest weren't counted.", "The formation energy depends only on the difference between the two chemical potentials, and other pairs may give the same.", "The potentials depend on a compound of which our lists have no measured structure. If it isn't really so stable, the defect would usually cost less."], "on HSE06": ["The defect's levels aren't settled, since at a charge of 0 a run didn't finish or didn't settle. The study goes on without counting those runs of the defect, so none of the numbers below is settled.", "Our DFT code then relaxed the perfect cell and seven of the defect's structures in HSE06, on the same lattice. The perfect cell's atoms hardly moved. The valence-band top is the perfect cell's highest level, moved by HSE06's step from its k-point to the true top, and the gap of 3.3 eV is HSE06's by our DFT code.", "At each structure's end our DFT code searched for a lower electronic state, with the net spin free. The atoms were held in that search, so it can miss a state that is lower only once they have moved. For the states that count it found none more than 0.03 eV lower.", "At a charge of +3 the defect was also relaxed from the structure and spin that it has in DD-RSH-CAM, which gave the state that counts, whose gain on relaxing is from there. At a charge of −3 the defect was also relaxed from the structure and spin that it has in DD-RSH-CAM, which gave the state that counts, whose gain on relaxing is from there.", "As the Fermi level rises through the gap, the defect's charge goes from +3 to 0, then −1, then −3. (+3/0) isn't settled: at a charge of +2, a further electron may well be held like the one before it, but this method can't show by how much. The charge of 0 may not be stable at all, since the state at a charge of +1 may lie lower. (0/−1) lies 2.06 eV above the valence-band top and 1.27 eV below the conduction-band bottom. (−1/−3) isn't settled: at a charge of −2, a further hole may well be held like the one before it, but this method can't show by how much. Whatever that state's energy, the charges −1 and −3 cross 2.83 eV above the valence-band top and 0.50 eV below the conduction-band bottom. The charge of −1 may not be stable at all, since the state at a charge of −2 may lie lower.", "Counting from the valence-band top, the study from r²SCAN's energies, in the same gap, has (+3/0) unsettled at 0.35 eV; (0/−1) at 2.72 eV.", "At a charge of +3, with six unpaired electrons and 43% of the atoms' spin on one Mn, it has 6 O at 1.83 to 1.89 Å, where Ti had 6 O at 1.95 Å. At a charge of 0, with three unpaired electrons and 92% of the atoms' spin on one Mn, it has 6 O at 1.92 Å, where Ti had 6 O at 1.95 Å. At a charge of −1, with four unpaired electrons and 89% of the atoms' spin on one Mn, it has 6 O at 1.93 to 2.09 Å, where Ti had 6 O at 1.95 Å. At a charge of −3, with four unpaired electrons and 78% of the atoms' spin on one Mn, it has 6 O at 2.08 to 2.10 Å, where Ti had 6 O at 1.95 Å.", "The defect's own relaxation in HSE06 gained 0.06 eV at +3, 0.00 eV at 0, 0.04 eV at −1 and 0.06 eV at −3.", "At a charge of −1 the defect can capture a hole from the valence-band top, which frees 2.06 eV. Its luminescence isn't settled, since its levels aren't, so these numbers are only for information. The atoms then move, by 1.5 amu^½ Å in mass-weighted distance, and give 1.16 eV to phonons, so the emission peaks at 0.90 eV. Of that relaxation, 0.33 eV is the correction for the cell's size, mostly for the ions' polarisation beyond it. The motion and its forces are only those within the cell. By the forces that set off that motion, the phonons' mean energy is 83 meV, and so the Huang–Rhys factor is 14. That makes the band 0.73 eV wide at half its height in the cold, and 0.76 eV at 300 K. The two states' parabolas cross 0.18 eV up, which is the classical barrier to capture without light. Any error in HSE06's gap passes into these energies.", "At a charge of 0 at least one starting structure didn't settle, or moved atoms too far out for this cell, and is left out. Where Mn has a partly filled d or f shell, its levels are less sure, since its starting structures and spins come from semilocal functionals, and a hybrid too can misplace such a shell. No sure result came of the search for a distortion that traps an electron at a charge of +3, so a lower state at a charge of +2 may have been missed.", "These further numbers aren't settled. By HSE06's own states, at +3, 0, −1 and −3, (+3/0) lies 0.30 eV above the valence-band top."], "on DD-RSH-CAM": ["The defect's levels aren't settled, since at a charge of 0 a run didn't finish or didn't settle. The study goes on without counting those runs of the defect, so none of the numbers below is settled.", "Our DFT code then relaxed the perfect cell and six of the defect's structures in DD-RSH-CAM, on the same lattice. The perfect cell's atoms hardly moved. The valence-band top is the perfect cell's highest level, moved by DD-RSH-CAM's step from its k-point to the true top, and the gap of 4.3 eV is DD-RSH-CAM's by our DFT code. DD-RSH-CAM's share of exact exchange falls from 100% at short range to 18% at long range, which is the inverse of the crystal's electronic permittivity, and is half way between at 0.3 Å. Where a band edge is made of d levels whose shell isn't full, DD-RSH-CAM's gap can be far too wide: by 1 to 3 eV in the monoxides from MnO to NiO (Liu et al., 2020, J. Phys.: Condens. Matter 32, 015502). In our tests it is 0.7 eV too wide in TiO₂, whose shell is empty, and in LiCoO₂, whose cobalt has no moment, it is 6.5 eV where HSE06 gives 4.2.", "At each structure's end our DFT code searched for a lower electronic state, with the net spin free. The atoms were held in that search, so it can miss a state that is lower only once they have moved. At a charge of +3 the state that counts is that search's, with six unpaired electrons, and lies 4.98 eV below the state with no net spin from which the search began, which is part of its gain on relaxing. At a charge of −3 the state that counts is that search's, with four unpaired electrons, and lies 4.95 eV below the state with no net spin from which the search began, which is part of its gain on relaxing.", "At a charge of +3 the defect was also relaxed from the structure and spin that it has in HSE06, which gave no clearly lower state that it holds tightly.", "As the Fermi level rises through the gap, the defect's charge goes from +3 to 0, then −1, then −3. (+3/0) isn't settled: at a charge of +2, a further electron may well be held like the one before it, but this method can't show by how much. The charge of 0 may not be stable at all, since the state at a charge of +1 may lie lower. (0/−1) lies 1.72 eV above the valence-band top and 2.55 eV below the conduction-band bottom. (−1/−3) isn't settled: at a charge of −2, a further hole may well be held like the one before it, but this method can't show by how much. Whatever that state's energy, the charges −1 and −3 cross 2.95 eV above the valence-band top and 1.31 eV below the conduction-band bottom. The charge of −1 may not be stable at all, since the state at a charge of −2 may lie lower.", "Counting from the valence-band top, the study from r²SCAN's energies, in HSE06's gap of 3.3 eV, has (+3/0) unsettled at 0.35 eV; (0/−1) at 2.72 eV. That puts (0/−1) 0.61 eV below HSE06's conduction-band bottom.", "At a charge of +3, with six unpaired electrons and 44% of the atoms' spin on one Mn, it has 6 O at 1.80 to 1.90 Å, where Ti had 6 O at 1.95 Å. At a charge of 0, with three unpaired electrons and 97% of the atoms' spin on one Mn, it has 6 O at 1.92 Å, where Ti had 6 O at 1.95 Å. At a charge of −1, with four unpaired electrons and 92% of the atoms' spin on one Mn, it has 6 O at 1.93 to 2.09 Å, where Ti had 6 O at 1.95 Å. At a charge of −3, with four unpaired electrons and 77% of the atoms' spin on one Mn, it has 6 O at 2.10 Å, where Ti had 6 O at 1.95 Å.", "The defect's own relaxation in DD-RSH-CAM gained 5.04 eV at +3, 0.01 eV at 0, 0.06 eV at −1 and 5.09 eV at −3.", "At a charge of 0 the defect can capture an electron from the conduction-band bottom, which frees 2.55 eV. Its luminescence isn't settled, since its levels aren't, so these numbers are only for information. The atoms then move, by 1.6 amu^½ Å in mass-weighted distance, and give 1.48 eV to phonons, so the emission peaks at 1.07 eV. Of that relaxation, 0.45 eV is the correction for the cell's size, mostly for the ions' polarisation beyond it. The motion and its forces are only those within the cell. By the forces that set off that motion, the phonons' mean energy is 88 meV, and so the Huang–Rhys factor is 17. That makes the band 0.85 eV wide at half its height in the cold, and 0.88 eV at 300 K. The two states' parabolas cross 0.19 eV up, which is the classical barrier to capture without light. Any error in DD-RSH-CAM's gap passes into these energies.", "At a charge of 0 at least one starting structure didn't settle, or moved atoms too far out for this cell, and is left out. Where Mn has a partly filled d or f shell, its levels are less sure, since its starting structures and spins come from semilocal functionals, and a hybrid too can misplace such a shell. No sure result came of the search for a distortion that traps an electron at a charge of +3, so a lower state at a charge of +2 may have been missed.", "These further numbers aren't settled. By DD-RSH-CAM's own states, at +3, 0, −1 and −3, (+3/0) lies 0.91 eV above the valence-band top."]}, "run_times": ["HSE06 single point, with a search for lower states, in our DFT code, 2 runs (60 atoms): 207 to 260 s each on 8 vCPUs (AMD EPYC).", "HSE06 relaxation, with a search for lower states, in our DFT code, 8 runs (60 atoms): 83 to 5,898 s each on 8 vCPUs (AMD EPYC, Intel Xeon).", "HSE06 band edges of the host in our DFT code (5 atoms): 6 s on 16 vCPUs (AMD EPYC).", "DD-RSH-CAM single point, with a search for lower states, in our DFT code, 2 runs (60 atoms): 386 to 920 s each on 8 vCPUs (AMD EPYC).", "DD-RSH-CAM relaxation, with a search for lower states, in our DFT code, 9 runs (60 atoms): 120 to 18,645 s each on 8 vCPUs (AMD EPYC, Intel Xeon).", "DD-RSH-CAM band edges of the host in our DFT code (5 atoms): 7 s on 16 vCPUs (AMD EPYC)."]}